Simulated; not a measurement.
{"formula": "Eu2P3N7", "space_group": "P-42_1m", "property": "Mössbauer parameters", "of": {"nucleus": "151Eu"}, "method": {"name": "r²SCAN", "program": "dft", "known_error": "In our tests its isomer shifts missed 26 measured ones by 1.3 mm/s on average, of a range of 14."}, "notes": ["The parameters are for atoms at rest. Velocities are for the γ ray of 21.54 keV. The coupling is eQVzz, for the ground level's tabulated quadrupole moment Q of +903 mb (Stone, IAEA, INDC(NDS)-0833, 2021).", "The isomer shift is against EuF₃, from the density at the nucleus by a straight line that is fitted to the measured shifts of 26 sites. It spreads the shifts of Eu(II) about half as widely again as they are measured. For Eu(III) it has held only in oxides and a fluoride. Beside Cl and Br, r²SCAN left that ion partly divalent, and its shift 4 mm/s too low. We haven't compared this nucleus's calculated couplings with measured ones.", "Spin–orbit coupling is left out, which can move the gradients at and beside Eu. In our tests it moved some heavy elements' by next to nothing, and Bi's in Bi₂Se₃ by over half.", "The gradients are those of the magnetic state, whose order, uneven filling of the orbitals or slight distortion can give a site a gradient or an asymmetry that the structure's symmetry forbids.", "In a metal, Eu that is really trivalent or of intermediate valence can come out too nearly divalent, with a shift that is several mm/s too low.", "The remaining notes are on the crystal's structure and ground state.", "r²SCAN can make the volume of a compound of divalent Eu 5% too small. It also binds trivalent Eu too weakly, by about 0.6 eV for each Eu atom beyond its usual error, in our test against measurement.", "r²SCAN can choose the wrong magnetic order in a metal."], "caution": "The crystal's structure or ground state is in some doubt; see the notes after the results.", "values": {"sites": {"Eu": {"isomer_shift_mm_per_s": -0.2, "quadrupole_coupling_mm_per_s": null}}}, "structure": {"cell": {"a": 7.412, "c": 5.162}, "sites": [["Eu", "4e", 0.1628, 0.6628, 0.4895], ["P", "2a", 0, 0, 0], ["P", "4e", 0.3586, 0.8586, 0.0311], ["N", "2c", 0, 0.5, 0.8362], ["N", "4e", 0.3573, 0.8573, 0.7253], ["N", "8f", 0.083, 0.1644, 0.8199]], "relaxed_in": "r²SCAN", "starting_structure": "a guess, made by putting other elements into another crystal's structure, and relaxing or resizing it with learned potentials"}, "ground_state": {"method": "r²SCAN", "program": "dft", "energy_above_hull_meV_per_atom": 0, "magnetic_order": "ferromagnetic"}, "notes_on_the_results": {"notes": ["At Eu the calculation gives a quadrupole coupling eQVzz of +18.25 mm/s, from Vzz = +14.5 at right angles to c and η = 0.97, with Vzz in 10²¹ V/m².", "No quadrupole coupling is given as a value, since the f shell isn't half full, and this calculation can't be relied on for which of its orbitals are filled.", "No hyperfine field is given, since in our tests at Eu and Gd its contact part was 3 to 8 times the whole measured field.", "The remaining notes are on the crystal's structure and ground state.", "Its Eu has a moment of about 6 μB, which marks it as trivalent, or nearly so. The real trivalent ion has no moment in its ground state, since its orbital moment, which is left out here, cancels its spin. r²SCAN also puts its one empty majority-spin 4f level at or just above the Fermi level, which closes any real gap or makes it far too narrow.", "r²SCAN puts europium's filled 4f states too high, which often closes a gap, and then makes its magnetic order unreliable. In that functional the crystal's electrons nearly fill whole bands, so the real one may well be a semiconductor."]}, "run_times": {"this_property": ["r²SCAN single point with electric field gradients, 2 runs (24 atoms, spin-polarised): 98 s (300 k-points) and 3.0 min (648 k-points) on 16 vCPUs (AMD EPYC)."]}}